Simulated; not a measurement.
{"title": "The resistivity that dilute Ti adds to PtSi", "method": "Plane-wave PAW DFT in our DFT code, at 570 eV with a Fermi–Dirac smearing of 0.1 eV. In a small cell of 64 sites, PBEsol relaxed each defect from one or more shaken starts with no symmetry, and the lowest end was searched for lower electronic and magnetic states in each functional but LAK, which is run without spin, and only where PBEsol finds no moment. A moment that gains under 0.01 eV is dropped. That form, and up to two within 0.2 eV of it, were then relaxed with their symmetry held in a large cell of 192 sites at the crystal's own lattice, which chose between them. The resistivity is that of a lone defect in the infinite metal, to all orders in the large cell's self-consistent potential (on 3×3×3 k-points), and is averaged over its equivalent sites and orientations. One at.% is one defect for each 100 of the crystal's atoms. r²SCAN, RPBE and LAK take the same structure, scaled to their own volume of the crystal. It's the cold, dilute limit, with no phonons, clusters or Kondo effect, and with no spin–orbit coupling unless that is named.", "our tests": "In our r²SCAN tests on about ten symmetric defects in six good metals, a denser mesh or a smearing of 0.04 eV changed the resistivity by at most 2%, and a cell of half the size by at most 4% (or 5% for one very weak scatterer). On 28 impurities' places, about twice as many fresh starts of the same kinds found nothing lower by more than about 0.01 eV, but other kinds of start often did. The functionals' spread is no bound on the error. Where H, B, C, N, O, F, P, S, Cl or Ar stands for a host atom, it was also searched from farther off that site. That found a lower form or pair at about one site in five, as their records say. Other guests had that search only in a few roomy hosts. About 600 of the searched sites also had a wider search in VASP, which led to a still lower form or pair at about 4% of them, so some of the rest probably have one too.", "lab check": "This method passed its lab check on elemental metals. The main method differed from the measured residual resistivities of 67 solutes and vacancies, in 12 elemental metals, by 30% on average, where our limit for passing is 35%. The 6 vacancies were off by a factor of 1.6 on average (5 too high), and the 12 solutes in cobalt by a factor of 1.6 on average (11 too low). The worst was a magnetic solute, too low by a factor of 4.9 in r²SCAN, but within a quarter in three other functionals. The main method differed from 6 less certain values, among them Ru's only two, by a factor of 2.3 on average. We found no measurement for Rh, Ir or a compound.", "host": {"formula": "PtSi", "structure": "MnP type", "space group": "Pnma (62)", "a, b and c in PBEsol, Å": [5.58, 3.608, 5.919], "note": "In r²SCAN this crystal distorted by about 0.1 Å throughout its point defects' cells, so PBEsol relaxes it, and the other functionals only take that structure. In our separate runs the perfect crystal also has imaginary harmonic phonons in r²SCAN and RPBE, and very slight ones in PBEsol, though they hadn't converged with their meshes."}, "defects": [{"defect": "Ti on the Si site", "the added resistivity in the dilute limit, in µΩ·cm per at.%, as a mean over directions": {"PBEsol": 30.7, "r²SCAN": 30.3, "RPBE": 30.1, "LAK": 30.1}, "the methods' range, as % of their mean": 2, "that resistivity along each axis, in PBEsol": {"a": 27.2, "b": 36.1, "c": 29.0}, "that resistivity from the small cell, in PBEsol": {"relaxed": 28.2, "with the host's atoms left on their sites": 18.1, "relaxed, with spin–orbit coupling": 31.1}, "the relaxed defect, in PBEsol": {"nearest atoms' distances from it, Å (and those of their sites in the perfect crystal)": ["2 Pt at 2.52 (2.31)", "1 Pt at 2.62 (2.61)", "1 Pt at 2.63 (2.68)", "2 Pt at 2.70 (2.66)", "2 Si at 2.85 (2.88)"], "largest move of a host atom, Å": 0.23, "distance from the site's middle, Å": 0.21, "swelling of the crystal at a fixed number of sites, Å³, from the stress": 2.8, "Bader charge, e": 1.49, "host atoms' median Bader charges, e": {"Si": 1.12, "Pt": -1.12}}, "search": {"starts": 1}}, {"defect": "Ti on the Pt site", "the added resistivity in the dilute limit, in µΩ·cm per at.%, as a mean over directions": {"PBEsol": 56.8, "r²SCAN": 55.8, "RPBE": 58.0, "LAK": 56.3}, "the methods' range, as % of their mean": 4, "that resistivity along each axis, in PBEsol": {"a": 55.2, "b": 53.6, "c": 61.6}, "that resistivity from the small cell, in PBEsol": {"relaxed": 55.6, "with the host's atoms left on their sites": 54.8, "relaxed, with spin–orbit coupling": 58.6}, "the relaxed defect, in PBEsol": {"nearest atoms' distances from it, Å (and those of their sites in the perfect crystal)": ["1 Si at 2.44 (2.41)", "2 Si at 2.51 (2.57)", "1 Si at 2.52 (2.63)", "2 Si at 2.61 (2.53)", "1 Pt at 2.77 (2.81)", "2 Pt at 2.87 (2.79)", "1 Pt at 2.96 (3.01)"], "largest move of a host atom, Å": 0.15, "distance from the site's middle, Å": 0.18, "swelling of the crystal at a fixed number of sites, Å³, from the stress": 0.5, "Bader charge, e": 1.16, "host atoms' median Bader charges, e": {"Si": 1.12, "Pt": -1.12}}, "search": {"starts": 1}}], "where it sits": {"about": "Each place's energy over the lowest one's, in eV, with any host atom that it replaces returned to the crystal. Vibrations are left out, and this doesn't say how much dissolves. The energies depend on the host's chemical potentials, and are given at the two outer bounds, where one of its own point defects costs nothing. A compound that forms a second phase first can stop an eV or more short of either. A functional is left out if those defects lack it, or if in it they would form by themselves. A place that is lowest at both bounds is lowest at any composition, and otherwise these don't settle it.", "at the bound that is rich in Pt": {"on the Si site": {"PBEsol": 0.08, "r²SCAN": 0.56, "RPBE": 0.46}, "on the Pt site": {"PBEsol": 0.0, "r²SCAN": 0.0, "RPBE": 0.0}}, "at the bound that is rich in Si": {"on the Si site": {"PBEsol": 2.01, "r²SCAN": 1.67, "RPBE": 1.62}, "on the Pt site": {"PBEsol": 0.0, "r²SCAN": 0.0, "RPBE": 0.0}}, "halfway between those": {"on the Si site": {"PBEsol": 1.04, "r²SCAN": 1.11, "RPBE": 1.04}, "on the Pt site": {"PBEsol": 0.0, "r²SCAN": 0.0, "RPBE": 0.0}}}, "series": ["The resistivity of Ti in place of an atom in conductors for wiring", "The resistivity of foreign atoms on the Si site of PtSi", "The resistivity of foreign atoms on the Pt site of PtSi"], "structures, in PBEsol": {"crystal": {"primitive vectors, Å": [[0.0, -3.6078, 0.0], [-5.5804, 0.0, 0.0], [0.0, 0.0, -5.9187]], "atoms, Å": ["Si -1.7996 -2.7058 -2.4607", "Si -3.7808 -0.9019 -3.4579", "Si -4.5898 -2.7058 -0.4986", "Si -0.9906 -0.9019 -5.42", "Pt -2.8051 -2.7058 -4.7822", "Pt -2.7753 -0.9019 -1.1365", "Pt -0.0149 -2.7058 -4.0958", "Pt -5.5654 -0.9019 -1.8229"], "supercell, in primitive vectors": [[-3, 2, 0], [-3, -2, 0], [3, 0, 2]]}, "Ti on the Si site": {"place in the crystal, Å": [-1.8, -2.706, -2.461], "nearest atoms, from there": ["Ti -0.082 0 0.191", "Pt 1.829 0 -1.6", "Pt -0.981 0 -2.278", "Pt -1.033 -2.016 1.373", "Pt -1.033 2.016 1.373", "Pt 1.863 1.832 0.607", "Pt 1.863 -1.832 0.607", "Si -1.947 -1.822 -0.964", "Si -1.947 1.822 -0.964", "Si 2.763 0 1.91", "Si -2.797 0 1.932", "Si 0.814 1.808 2.897", "Si 0.814 -1.808 2.897", "Si 0.808 -1.786 -2.917", "Si 0.808 1.786 -2.917", "Si 0.021 -3.644 -0.017", "Si 0.021 3.644 -0.017", "Pt -0.983 0 3.512", "Pt -3.8 0 -1.637", "Si 3.635 1.799 -1.011", "Si 3.635 -1.799 -1.011", "Pt -3.797 -1.803 0.633", "Pt -3.797 1.803 0.633", "Pt 1.799 -3.619 -1.648", "Pt 1.799 3.619 -1.648", "Pt -1.002 -3.637 -2.318", "Pt -1.002 3.637 -2.318"]}, "Ti on the Pt site": {"place in the crystal, Å": [-2.805, -2.706, -4.782], "nearest atoms, from there": ["Ti 0.106 0 -0.149", "Si -0.961 -1.686 1.373", "Si -0.961 1.686 1.373", "Si 0.894 0 2.25", "Si -1.781 0 -1.689", "Si 1.849 -1.868 -0.674", "Si 1.849 1.868 -0.674", "Pt -2.751 0 0.619", "Pt 2.761 0 0.632", "Pt 0.008 1.845 -2.352", "Pt 0.008 -1.845 -2.352", "Pt -0.014 -3.455 0.013", "Pt -0.014 3.455 0.013", "Si 0.999 0 -3.574", "Pt 0.014 -1.807 3.719", "Pt 0.014 1.807 3.719", "Si 3.798 0 -1.659", "Si -3.758 1.817 -0.663", "Si -3.758 -1.817 -0.663", "Si -1.797 3.576 -1.64", "Si -1.797 -3.576 -1.64", "Si 0.996 -3.576 2.322", "Si 0.996 3.576 2.322", "Pt -2.755 -1.802 2.964", "Pt -2.755 1.802 2.964", "Pt 2.784 1.792 2.953", "Pt 2.784 -1.792 2.953"]}}, "run_times": ["PBEsol relaxation of the perfect crystal in our DFT code (8 atoms): 22 s on 8 vCPUs (AMD EPYC).", "PBEsol relaxations from several starts, without symmetry, in our DFT code, 2 runs (64 atoms): 237 to 513 s each on 16 vCPUs (AMD EPYC, Intel Xeon).", "PBEsol search for lower electronic states in our DFT code, 2 runs (64 atoms): 195 to 272 s each on 16 vCPUs (AMD EPYC).", "r²SCAN stresses of the perfect crystal, for its volume, in our DFT code (8 atoms): 45 s on 8 vCPUs (AMD EPYC).", "r²SCAN search for lower electronic states in our DFT code, 2 runs (64 atoms): 620 to 715 s each on 16 vCPUs (Intel Xeon, Intel Xeon 6975P-C).", "RPBE stresses of the perfect crystal, for its volume, in our DFT code (8 atoms): 37 s on 8 vCPUs (AMD EPYC).", "RPBE search for lower electronic states in our DFT code, 2 runs (64 atoms): 277 to 452 s each on 16 vCPUs (AMD EPYC, Intel Xeon).", "PBEsol relaxation in our DFT code, 2 runs (192 atoms): 477 to 539 s each on 16 vCPUs (AMD EPYC, AMD EPYC 9R45).", "PBEsol residual resistivity in our DFT code, 6 runs (64 to 192 atoms): 70 to 1,581 s each on 16 vCPUs (AMD EPYC, Intel Xeon, Intel Xeon 6975P-C).", "r²SCAN residual resistivity in our DFT code, 2 runs (192 atoms): 664 to 829 s each on 16 vCPUs (Intel Xeon, Intel Xeon 6975P-C).", "RPBE residual resistivity in our DFT code, in which at least one calculation stopped for want of memory, 2 runs: 373 to 435 s each on 16 vCPUs (AMD EPYC, AMD EPYC 9R45).", "RPBE residual resistivity in our DFT code, 2 runs (192 atoms): 25 to 31 s each on one H100.", "LAK stresses of the perfect crystal, for its volume, in our DFT code (8 atoms): 73 s on 8 vCPUs (Intel Xeon).", "LAK residual resistivity in our DFT code, 2 runs (192 atoms): 794 to 1,678 s each on 16 vCPUs (AMD EPYC, Intel Xeon 6975P-C).", "PBEsol+SOC residual resistivity in our DFT code, 2 runs (64 atoms): 502 to 688 s each on 16 vCPUs (AMD EPYC, Intel Xeon).", "PBEsol single point on the perfect supercell in our DFT code, 2 runs (64 to 192 atoms): 10 to 32 s each on 16 vCPUs (AMD EPYC).", "r²SCAN single point on the perfect supercell in our DFT code (192 atoms): 41 s on 16 vCPUs (AMD EPYC).", "RPBE single point on the perfect supercell in our DFT code (192 atoms): 35 s on 16 vCPUs (AMD EPYC).", "PBEsol stresses of the perfect crystal, for its volume, in our DFT code (8 atoms): 42 s on 8 vCPUs (AMD EPYC)."]}